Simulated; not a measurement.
{"formula": "CoNiCu", "space_group": "P3m1", "property": "relaxed structure and formation energy", "method": {"name": "r²SCAN", "program": "dft", "known_error": "On magnetic metals in our tests, it missed measured formation enthalpies by 0.08 eV per atom and volumes by 2% on average. Its competing phases and elements may have used any of our builds. Put on one zero, their energies agreed within 0.13 meV per atom in nine of ten, but about one magnetic run in fifty ended in another state."}, "notes": ["A learned potential took the relaxation's first steps, and DFT finished it. No distortion of lower symmetry was looked for, except any that an order of spins or orbitals brings, so the crystal may be unstable against one.", "The hull is built from a list of measured and predicted phases of these elements, in the same method. Most of those were relaxed by a learned potential and then loosely by DFT, which in a few left the potential's cell as it was.", "In our tests the cohesive energies of 22 transition metals missed by 0.4 eV per atom on average, and a compound carries its elements' errors in proportion.", "The states at the Fermi level are averaged over about 0.1 eV.", "The formation energy is relative to ferromagnetic fcc Co (lower in r²SCAN than its usual form), ferromagnetic fcc Ni and fcc Cu.", "Our list of phases has no other structure of this formula, so none was compared.", "r²SCAN puts the magnetic metals Cr, Fe and Co too low in energy beside many of their compounds, so one that has been made can seem unstable, most of all where that element is among its competing phases. In our tests, the formation energies of CoSb, Co₂P, Zr₂Co, HfCo₂, FeGe, FeSi and Cr₃Si lay about 0.1 to 0.2 eV per atom above measured ones, but those of Pt's alloys with Cr or Fe (CrPt₃, FePt, FePt₃ and Fe₃Pt) lay about as far below.", "r²SCAN can give a metal moments that are too large, or that the real one lacks, and can choose the wrong order."], "values": {"formation_energy_eV_per_atom": 0.067, "energy_above_hull_meV_per_atom": 83, "cohesive_energy_eV_per_atom": 4.36, "band_gap_eV": 0.0, "states_at_fermi_level_per_eV_per_atom": 0.69, "unenhanced_sommerfeld_coefficient_mJ_per_K2_per_mol_of_atoms": 1.63, "density_g_per_cm3": 9.15, "volume_Å3_per_atom": 10.96, "magnetic_order": "antiferromagnetic", "kind_of_order_is_decided_in_this_method": true, "net_moment_μB_per_formula_unit": 0.0, "dimensions_of_bonding": 3, "is_polar": true, "nearest_neighbours_Å": {"Co–Ni": 2.46, "Cu–Cu": 2.48}, "neighbours": {"Co": "3 Ni at 2.46 Å, 6 Co at 2.48 Å and 3 Cu at 2.55 Å [cuboctahedron]", "Ni": "3 Co at 2.46 Å, 6 Ni at 2.48 Å and 3 Cu at 2.52 Å [cuboctahedron]", "Cu": "6 Cu at 2.48 Å, 3 Ni at 2.52 Å and 3 Co at 2.55 Å [cuboctahedron]"}, "lowest_mixture_of_other_formulas": [{"formula": "CoNi", "space_group": "Pmma", "share_of_atoms": 0.667, "formation_energy_eV_per_atom": -0.024, "structure_is_from": "our own calculations"}, {"formula": "Cu", "share_of_atoms": 0.333}], "energy_above_that_mixture_meV_per_atom": 83}, "structure": {"cell": {"a": 2.476, "c": 6.195}, "sites": [["Co", "1a", 0, 0, 0], ["Ni", "1b", "1/3", "2/3", 0.3231], ["Cu", "1c", "2/3", "1/3", 0.659]], "relaxed_in": "r²SCAN", "before_relaxation": {"source": "a calculated one from the Alexandria database", "space_group": "P3m1", "cell": {"a": 2.504, "c": 6.204}, "sites": [["Co", "1a", 0, 0, 0], ["Ni", "1b", "1/3", "2/3", 0.3208], ["Cu", "1c", "2/3", "1/3", 0.6598]]}}, "run_times": {"relaxation_and_ground_state": ["The learned potential PET-OMat, first guess at the structure, which DFT may not use (3 atoms): 9 s on 4 vCPUs (AMD EPYC).", "r²SCAN single point, 14 runs: from 8 s (3 atoms, 243 k-points, spin-polarised) to 80 s (6 atoms, 576 k-points, spin-polarised, light settings) on 4 vCPUs (Intel Xeon), summing to 5.8 min.", "r²SCAN single point, 3 runs (spin-polarised): from 27 s (12 atoms, 288 k-points, light settings) to 36 s (6 atoms, 3,528 k-points) on 16 vCPUs (Intel Xeon), summing to 90 s.", "r²SCAN relaxation (3 atoms, 1,125 k-points, spin-polarised, 6 steps): 23 s on 4 vCPUs (Intel Xeon).", "r²SCAN relaxation, 4 runs (spin-polarised): from 29 s (6 atoms, 540 k-points, 9 steps) to 58 s (6 atoms, 3,528 k-points, 6 steps) on 16 vCPUs (Intel Xeon), summing to 2.8 min.", "r²SCAN single point (12 atoms, 288 k-points, spin-polarised, light settings): 6.7 min on 16 vCPUs (Intel Xeon).", "r²SCAN single point with band energies (6 atoms, 3,528 k-points, bands at 338 k-points, spin-polarised): 71 s on 16 vCPUs (Intel Xeon).", "Together these used 3.7 vCPU-hours."]}}